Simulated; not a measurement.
{"material": "amorphous SiO₂/largely crystalline HfO₂ with an oxide layer of 75% Al and 25% P", "family": "dipole layers between amorphous silica and largely crystalline hafnia", "design": {"dopant": "Al", "codopant": "P", "share": 25}, "added_cations_1e14_per_cm2": {"Al": 5.44, "P": 1.81}, "method": "Learned potentials made this structure. NEP89 quenched the two films, and PET-MAD relaxed them, and then, with every mass set to 25 u, melted the middle of the stack at 5000 K, held it at 3200 K for 4.5 ps, cooled it to 1400 K in 9 ps and then to 100 K, and relaxed it. r²SCAN at 500 eV (PAW, Γ point, dipole correction) then relaxed it for up to 12 steps, towards 0.12 eV/Å. Atoms tagged 0 stayed where the potentials put them, and those tagged 2 moved as one body. The undoped stacks' and crystalline oxides' values were calculated beforehand in the DFT code, with the same PAW files. A threshold shift is the vacuum step of a blank, which is the same stack with a layer of HfO₂, less this stack's. In trials with P alone, no chain of bonds joined the silica to the hafnia in 3 of 16 cells. The shift of such a cell is that of two separate faces with the oxide between them, and not of a bonded gate stack.", "check_against_measurements": "This method missed its check: for six elements, differences between mean shifts were 0.32 V off, where 0.25 was allowed and predicting no change gives 0.44. That supports a large change's direction, and not its size. The other quantities are unchecked. Measured with Al alone, in other stacks: +40 mV for each 10¹⁴/cm² (Suarez-Segovia et al., IEEE Electron Device Letters), and +0.12 V for 0.56 nm of its oxide (Zheng et al., IEEE Transactions on Electron Devices, 2022). No measured shift was compared for P.", "limits": "There is no silicon channel, gate metal or fixed charge, and the layer was put at the interface by hand. The potentials have no explicit long-range electrostatics. PET-MAD's energies favour large dipoles more than r²SCAN's do, so it probably exaggerates differences between layers. The slab's free faces can set its gap. The melt's height is fixed by an assumed volume for each oxide, which the added thickness mostly repeats.", "note": "This is one small glass. Its step scatters from glass to glass by 0.6 to 1.2 V, depending on the layer, so only the mean of many is a prediction. A state's shares are as the DFT code divides it among the atoms, and another division would give other shares.", "zero_of_the_shifts": "The blank only adds HfO₂ to HfO₂, which should shift nothing, yet its vacuum step lies 0.26 ± 0.05 V from that of the stack with no layer, for an unknown cause. So the zero of these shifts is unsure by about that much, and those from the blank were mostly more negative than the measured ones.", "threshold_shift_of_all_cells_V": {"mean": 0.041, "standard_error": 0.094, "cells": 127, "mean_from_the_stack_with_no_layer": 0.302}, "r2SCAN": {"vacuum_step_hafnia_less_silica_eV": -1.597, "slab_gap_eV": 3.601, "highest_filled_state_shares": {"O": 0.94, "Si": 0.0, "Hf": 0.02, "Al": 0.04, "P": 0.0}, "lowest_empty_state_shares": {"O": 0.43, "Si": 0.0, "Hf": 0.57, "Al": 0.0, "P": 0.0}, "threshold_shift_V": 0.232, "largest_force_left_eV_per_angstrom": 0.076, "dopants": {"Al": {"effective_coordination_number": 3.82, "oxygen_bond_angstrom": 1.772, "share_of_its_oxygens_on_Si": 0.57, "share_of_its_oxygens_on_Hf": 0.33}, "P": {"effective_coordination_number": 3.98, "oxygen_bond_angstrom": 1.543, "share_of_its_oxygens_on_Si": 0.12, "share_of_its_oxygens_on_Hf": 0.5}}, "Si_O_Si_bridges": 42, "oxygens_on_one_Si": 12, "O_O_bonds": 0}, "structure_from_the_learned_potentials": {"cell_angstrom": [10.5, 10.5, 29.0], "elements": "O O O O O Si Si O Si Si Si Si O O O O O O Si O O O Si O Si Si O Si Si O O O O O O Si O O O O Si O O O O Si Si Si O O O Si Si Si O O O O O O O Si O O O Si O O Si Si O O Hf O O O Hf Hf O O O O Hf O O Hf O O Hf O Hf O O O Hf O O O O O Hf Hf O O O O O O O Hf O O O O O O O Hf Hf Hf Hf O O O O O Hf O O Hf Hf O O Hf Hf O O Hf Hf O Hf Hf O O O Al P P O O O Al O O Al O O O O O Al Al O O O Al", "tags": "0001110111010010110000111011001110100011000101001010110000100111100011111221121121211121112222111222211222222112111211222111222222121121121112211111111111111111111111", "positions_angstrom": [[0.65, 7.372, 8.597], [7.923, 1.244, 8.826], [8.606, 9.774, 5.813], [10.468, 5.287, 18.642], [0.32, 9.92, 13.333], [7.832, 6.802, 9.978], [7.054, 9.508, 6.255], [6.568, 7.435, 10.764], [8.043, 2.838, 9.168], [5.184, 6.804, 11.317], [3.577, 5.791, 7.188], [1.701, 9.794, 14.139], [9.646, 9.429, 8.12], [1.666, 3.479, 5.261], [9.001, 7.883, 10.095], [0.365, 2.667, 7.359], [10.454, 4.622, 12.192], [0.706, 9.207, 10.35], [6.63, 6.561, 6.991], [2.725, 1.775, 6.882], [2.504, 6.864, 6.588], [7.392, 6.573, 8.435], [7.952, 2.472, 13.662], [2.759, 0.209, 11.047], [5.249, 2.475, 10.243], [6.426, 0.661, 8.563], [5.485, 0.878, 9.86], [9.093, 4.232, 11.434], [10.016, 9.482, 6.552], [9.395, 3.806, 5.488], [9.248, 3.192, 10.178], [8.334, 5.502, 10.773], [2.103, 6.085, 15.986], [0.58, 0.2, 6.369], [5.105, 2.486, 11.853], [1.262, 1.297, 7.372], [8.175, 3.65, 7.801], [7.003, 2.709, 5.562], [6.606, 3.25, 9.827], [4.725, 5.488, 10.535], [0.353, 3.848, 6.212], [1.536, 0.612, 8.8], [5.041, 6.431, 7.279], [9.322, 1.596, 13.561], [3.737, 4.37, 6.442], [9.809, 0.401, 12.536], [5.783, 1.675, 5.871], [3.136, 2.977, 5.877], [8.018, 3.537, 12.45], [4.432, 2.27, 5.144], [6.78, 1.214, 13.474], [7.929, 3.869, 6.214], [3.4, 4.709, 9.984], [1.313, 0.212, 10.369], [6.676, 9.743, 7.828], [6.801, 7.912, 6.086], [5.627, 1.62, 7.505], [6.175, 0.134, 5.429], [4.102, 7.948, 11.234], [0.434, 5.36, 6.829], [0.163, 8.031, 6.136], [10.242, 8.487, 9.3], [0.166, 0.994, 11.266], [3.962, 3.212, 9.612], [2.899, 9.166, 13.306], [0.928, 6.899, 7.042], [2.892, 5.455, 8.619], [7.207, 5.324, 6.104], [5.185, 1.331, 12.951], [1.57, 4.659, 12.603], [2.278, 4.609, 11.11], [2.01, 6.066, 13.299], [0.089, 6.099, 16.667], [1.452, 0.242, 21.843], [10.196, 8.347, 23.854], [6.274, 4.362, 17.299], [1.058, 9.957, 16.884], [3.199, 1.658, 22.327], [8.472, 10.046, 12.187], [10.029, 1.804, 20.256], [6.7, 0.288, 23.798], [0.62, 1.378, 17.643], [10.197, 6.907, 22.33], [9.537, 7.163, 15.387], [9.667, 9.763, 16.53], [8.586, 5.969, 19.581], [4.947, 8.021, 22.04], [4.049, 1.396, 13.998], [1.342, 1.213, 19.523], [1.815, 0.618, 15.131], [4.948, 9.494, 23.428], [8.459, 5.493, 21.844], [3.198, 0.289, 23.8], [8.445, 8.019, 22.042], [4.214, 10.264, 19.838], [3.253, 1.482, 20.201], [10.388, 6.99, 20.286], [6.694, 8.347, 23.856], [4.948, 2.772, 22.036], [6.7, 5.537, 23.799], [4.948, 4.244, 23.427], [1.647, 5.103, 19.709], [4.42, 7.296, 14.776], [10.201, 5.538, 23.804], [3.198, 5.539, 23.801], [3.199, 8.349, 23.854], [8.459, 0.241, 21.844], [1.45, 5.491, 21.844], [10.2, 0.287, 23.801], [8.388, 8.34, 16.435], [0.995, 7.9, 17.828], [8.448, 2.77, 22.041], [5.318, 3.698, 19.71], [6.536, 9.398, 16.281], [10.461, 9.909, 19.585], [1.448, 8.02, 22.043], [1.658, 8.612, 15.29], [1.29, 8.471, 19.71], [3.197, 6.909, 22.329], [6.696, 6.908, 22.33], [1.448, 9.494, 23.429], [3.136, 6.453, 20.253], [8.454, 1.816, 18.041], [1.294, 3.243, 19.284], [4.953, 0.245, 21.843], [10.2, 3.097, 23.851], [8.449, 9.493, 23.429], [6.696, 3.098, 23.853], [1.451, 2.77, 22.04], [1.451, 4.243, 23.429], [8.588, 0.525, 19.63], [3.2, 3.098, 23.853], [6.649, 6.509, 20.043], [6.663, 2.837, 18.521], [6.697, 1.66, 22.328], [3.172, 5.011, 18.316], [9.004, 4.662, 16.578], [8.452, 4.243, 23.428], [4.896, 5.517, 19.603], [6.854, 1.413, 20.193], [9.994, 3.27, 17.926], [10.2, 1.656, 22.327], [4.949, 5.494, 21.842], [7.446, 3.235, 14.945], [8.295, 4.062, 19.173], [2.7, 2.295, 14.654], [6.243, 9.965, 17.67], [5.81, 7.047, 14.193], [5.282, 10.275, 12.316], [2.374, 10.136, 18.516], [6.713, 6.232, 15.144], [2.596, 4.491, 16.682], [1.914, 3.342, 13.474], [8.648, 7.083, 17.913], [7.344, 4.664, 15.948], [3.362, 3.184, 15.951], [7.575, 9.66, 18.443], [0.861, 4.082, 16.662], [5.592, 6.282, 12.856], [5.159, 9.15, 18.408], [3.704, 9.497, 11.818], [6.928, 9.817, 12.887], [3.108, 8.947, 20.559], [5.792, 0.934, 17.757], [6.614, 8.35, 13.841], [2.595, 7.085, 14.613]]}, "structure_after_r2SCAN": {"cell_angstrom": [10.5, 10.5, 29.0], "elements": "O O O O O Si Si O Si Si Si Si O O O O O O Si O O O Si O Si Si O Si Si O O O O O O Si O O O O Si O O O O Si Si Si O O O Si Si Si O O O O O O O Si O O O Si O O Si Si O O Hf O O O Hf Hf O O O O Hf O O Hf O O Hf O Hf O O O Hf O O O O O Hf Hf O O O O O O O Hf O O O O O O O Hf Hf Hf Hf O O O O O Hf O O Hf Hf O O Hf Hf O O Hf Hf O Hf Hf O O O Al P P O O O Al O O Al O O O O O Al Al O O O Al", "tags": "0001110111010010110000111011001110100011000101001010110000100111100011111221121121211121112222111222211222222112111211222111222222121121121112211111111111111111111111", "positions_angstrom": [[0.65, 7.372, 8.597], [7.923, 1.244, 8.826], [8.606, 9.774, 5.813], [10.068, 5.622, 18.671], [0.245, 9.983, 13.313], [7.792, 6.848, 9.979], [7.054, 9.508, 6.255], [6.522, 7.509, 10.738], [8.034, 2.844, 9.165], [5.124, 6.916, 11.292], [3.577, 5.791, 7.188], [1.578, 9.914, 14.197], [9.646, 9.429, 8.12], [1.666, 3.479, 5.261], [8.986, 7.901, 10.096], [0.365, 2.667, 7.359], [10.403, 4.7, 12.166], [0.71, 9.201, 10.349], [6.63, 6.561, 6.991], [2.725, 1.775, 6.882], [2.504, 6.864, 6.588], [7.392, 6.573, 8.435], [7.919, 2.523, 13.62], [2.654, 0.289, 11.129], [5.239, 2.489, 10.256], [6.426, 0.661, 8.563], [5.48, 0.89, 9.867], [9.054, 4.282, 11.402], [10.016, 9.482, 6.552], [9.395, 3.806, 5.488], [9.246, 3.249, 10.148], [8.261, 5.544, 10.778], [1.892, 6.279, 16.039], [0.58, 0.2, 6.369], [5.077, 2.53, 11.866], [1.262, 1.297, 7.372], [8.175, 3.65, 7.801], [7.003, 2.709, 5.562], [6.599, 3.249, 9.83], [4.694, 5.582, 10.527], [0.353, 3.848, 6.212], [1.536, 0.612, 8.8], [5.041, 6.431, 7.279], [9.269, 1.629, 13.526], [3.737, 4.37, 6.442], [9.71, 0.419, 12.502], [5.783, 1.675, 5.871], [3.136, 2.977, 5.877], [7.975, 3.542, 12.377], [4.432, 2.27, 5.144], [6.709, 1.285, 13.515], [7.929, 3.869, 6.214], [3.388, 4.753, 10.007], [1.249, 0.23, 10.366], [6.676, 9.743, 7.828], [6.801, 7.912, 6.086], [5.627, 1.62, 7.505], [6.175, 0.134, 5.429], [4.048, 8.07, 11.24], [0.434, 5.36, 6.829], [0.163, 8.031, 6.136], [10.237, 8.485, 9.3], [0.036, 0.983, 11.201], [3.952, 3.253, 9.651], [2.783, 9.226, 13.401], [0.928, 6.899, 7.042], [2.892, 5.455, 8.619], [7.207, 5.324, 6.104], [5.097, 1.44, 13.027], [1.506, 4.778, 12.616], [2.278, 4.706, 11.154], [1.887, 6.194, 13.329], [-0.142, 6.37, 16.705], [0.978, 0.54, 21.941], [9.723, 8.646, 23.951], [6.005, 4.276, 17.049], [0.74, 10.204, 16.911], [2.726, 1.957, 22.424], [8.352, 10.074, 12.211], [9.59, 2.04, 20.371], [6.227, 0.587, 23.895], [0.249, 1.626, 17.694], [9.724, 7.206, 22.427], [9.244, 7.435, 15.492], [9.351, 10.005, 16.547], [8.15, 6.286, 19.636], [4.474, 8.32, 22.137], [3.986, 1.618, 14.09], [0.89, 1.476, 19.587], [1.664, 0.778, 15.139], [4.475, 9.793, 23.526], [7.986, 5.792, 21.941], [2.725, 0.588, 23.897], [7.972, 8.318, 22.139], [3.793, 10.589, 19.914], [2.79, 1.784, 20.287], [9.939, 7.268, 20.372], [6.221, 8.646, 23.954], [4.474, 3.072, 22.134], [6.226, 5.836, 23.896], [4.475, 4.543, 23.524], [1.173, 5.384, 19.807], [4.268, 7.389, 14.793], [9.728, 5.837, 23.901], [2.725, 5.838, 23.899], [2.726, 8.648, 23.951], [7.986, 0.54, 21.941], [0.977, 5.79, 21.942], [9.727, 0.586, 23.899], [8.032, 8.601, 16.49], [0.617, 8.161, 17.886], [7.975, 3.069, 22.139], [4.995, 4.096, 19.707], [6.127, 9.6, 16.359], [10.045, 10.159, 19.679], [0.974, 8.318, 22.14], [1.462, 8.778, 15.374], [0.896, 8.734, 19.795], [2.723, 7.208, 22.426], [6.222, 7.207, 22.427], [0.975, 9.793, 23.526], [2.608, 6.822, 20.341], [8.081, 2.087, 18.17], [0.781, 3.526, 19.408], [4.48, 0.544, 21.94], [9.727, 3.396, 23.948], [7.975, 9.792, 23.526], [6.223, 3.397, 23.95], [0.978, 3.069, 22.137], [0.977, 4.542, 23.526], [8.143, 0.784, 19.742], [2.727, 3.396, 23.95], [6.196, 6.828, 20.152], [6.272, 3.092, 18.541], [6.224, 1.959, 22.425], [2.751, 5.248, 18.474], [8.736, 4.934, 16.609], [7.978, 4.542, 23.525], [4.433, 5.874, 19.804], [6.373, 1.638, 20.269], [9.604, 3.57, 17.968], [9.726, 1.956, 22.424], [4.476, 5.793, 21.94], [7.487, 3.337, 14.887], [7.89, 4.392, 19.184], [2.578, 2.454, 14.732], [5.857, 10.204, 17.74], [5.654, 7.156, 14.21], [5.147, 10.369, 12.427], [1.973, 10.393, 18.592], [6.53, 6.306, 15.128], [2.304, 4.678, 16.797], [1.838, 3.478, 13.514], [8.136, 7.373, 17.995], [7.165, 4.746, 15.858], [3.06, 3.335, 16.108], [7.214, 9.934, 18.478], [0.571, 4.337, 16.778], [5.48, 6.433, 12.851], [4.789, 9.42, 18.536], [3.59, 9.572, 11.9], [6.817, 9.918, 12.949], [2.673, 9.308, 20.684], [5.415, 1.173, 17.787], [6.479, 8.473, 13.942], [2.432, 7.242, 14.646]]}, "run_times": ["melt and quench of 2 cells with the learned potential PET-MAD, 64 runs (166 atoms): 2,057 to 5,194 s each on 4 vCPUs (AMD EPYC, Intel Xeon).", "r²SCAN relaxation, 127 runs (166 atoms): 99 to 726 s each on 16 vCPUs (AMD EPYC, Intel Xeon).", "HSE06 single point, 4 runs (166 atoms): 439 to 823 s each on 16 vCPUs (AMD EPYC, Intel Xeon)."]}